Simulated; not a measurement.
{"material": "amorphous SiO₂/largely crystalline HfO₂ with an oxide layer of 75% Na and 25% Dy", "family": "dipole layers between amorphous silica and largely crystalline hafnia", "design": {"dopant": "Na", "codopant": "Dy", "share": 25}, "added_cations_1e14_per_cm2": {"Dy": 1.81, "Na": 5.44}, "method": "Learned potentials made this structure. NEP89 quenched the two films, and PET-MAD relaxed them, and then, with every mass set to 25 u, melted the middle of the stack at 5000 K, held it at 3200 K for 4.5 ps, cooled it to 1400 K in 9 ps and then to 100 K, and relaxed it. r²SCAN in our DFT code at 500 eV (PAW, Γ point, dipole correction) then relaxed it for up to 12 steps, towards 0.12 eV/Å. Atoms tagged 0 stayed where the potentials put them, and those tagged 2 moved as one body. The undoped stacks' and crystalline oxides' values were calculated beforehand in our DFT code, with the same PAW files. A threshold shift is the vacuum step of a blank, which is the same stack with a layer of HfO₂, less this stack's. The learned potential is poor for open 4f shells, so it melted Y in place of Dy, and only the DFT relaxation tells the two apart. There Dy is trivalent, with its 4f electrons held in the core, so their levels are left out of the gap.", "check_against_measurements": "This method missed its check: for six elements, differences between mean shifts were 0.32 V off, where 0.25 was allowed and predicting no change gives 0.44. That supports a large change's direction, and not its size. The other quantities are unchecked. Measured with Dy alone, in other stacks: about −0.25 V from a 1 nm cap, of which an unknown share reached the interface (Van Elshocht et al., Journal of Vacuum Science and Technology B 27, 209, 2009). No measured shift was compared for Na.", "limits": "There is no silicon channel, gate metal or fixed charge, and the layer was put at the interface by hand. The potentials have no explicit long-range electrostatics. PET-MAD's energies favour large dipoles more than r²SCAN's do, so it probably exaggerates differences between layers. The slab's free faces can set its gap. The melt's height is fixed by an assumed volume for each oxide, which the added thickness mostly repeats.", "note": "This is one small glass. Its step scatters from glass to glass by 0.6 to 1.2 V, depending on the layer, so only the mean of many is a prediction. A state's shares are as our DFT code divides it among the atoms, and another division would give other shares.", "caution": "Some of these results are doubtful; see the notes after them.", "zero_of_the_shifts": "The blank only adds HfO₂ to HfO₂, which should shift nothing, yet its vacuum step lies 0.26 ± 0.05 V from that of the stack with no layer, for an unknown cause. So the zero of these shifts is unsure by about that much, and those from the blank were mostly more negative than the measured ones.", "threshold_shift_of_all_cells_V": {"mean": -1.34, "standard_error": 0.082, "cells": 127, "mean_from_the_stack_with_no_layer": -1.087}, "r2SCAN": {"vacuum_step_hafnia_less_silica_eV": -0.157, "slab_gap_eV": 4.298, "highest_filled_state_shares": {"Si": 0.0, "O": 0.95, "Hf": 0.05, "Na": 0.0, "Dy": 0.0}, "lowest_empty_state_shares": {"Si": 0.22, "O": 0.63, "Hf": 0.05, "Na": 0.09, "Dy": 0.01}, "threshold_shift_V": -1.47, "largest_force_left_eV_per_angstrom": 0.345, "dopants": {"Dy": {"effective_coordination_number": 5.61, "oxygen_bond_angstrom": 2.266, "share_of_its_oxygens_on_Si": 0.42, "share_of_its_oxygens_on_Hf": 0.75}, "Na": {"effective_coordination_number": 4.3, "oxygen_bond_angstrom": 2.405, "share_of_its_oxygens_on_Si": 0.76, "share_of_its_oxygens_on_Hf": 0.44}}, "Si_O_Si_bridges": 41, "oxygens_on_one_Si": 14, "O_O_bonds": 0}, "structure_from_the_learned_potentials": {"cell_angstrom": [10.5, 10.5, 29.0], "elements": "Si Si O O Si O O Si O Si Si Si O O O O Si Si O O O O Si O O O O O Si O Si O O O O O Si O Si O Si O O O O O O O O O Si O Si Si Si Si O Si O O O O O Si Si O O O O O O Si O O O O O O Hf O O O O O Hf O O Hf O Hf O O Hf O O O Hf Hf O Hf Hf O O Hf O O O O Hf Hf O Hf Hf Hf O O O O Hf O O O O O O O Hf O Hf Hf O O Hf O O O O Hf Hf Hf O Hf O O Na Dy O O O O O Na Na Dy Na Na O Na", "tags": "10011110111001011101001010100101101010011100011111101000111000010011101011221221211222222111112112122221121222212121111222111111212221212121112211111111111111", "positions_angstrom": [[9.341, 6.287, 16.444], [10.06, 7.42, 6.596], [2.42, 7.739, 7.734], [3.472, 8.069, 10.094], [3.541, 1.362, 11.537], [0.785, 3.534, 9.762], [6.769, 4.444, 10.88], [6.4, 3.985, 7.142], [5.589, 9.418, 10.554], [2.74, 2.162, 13.549], [7.835, 1.086, 12.839], [7.18, 6.887, 6.289], [9.618, 8.591, 7.647], [3.436, 2.942, 14.758], [2.889, 2.609, 8.658], [4.949, 1.34, 10.808], [10.12, 3.955, 10.796], [7.971, 4.3, 9.855], [6.654, 5.325, 6.199], [0.402, 9.863, 14.814], [2.307, 5.9, 5.938], [6.117, 7.909, 5.559], [5.38, 5.23, 11.134], [0.992, 3.598, 7.132], [4.251, 4.468, 10.229], [8.722, 7.001, 5.73], [9.675, 1.672, 15.248], [6.251, 1.048, 8.706], [8.091, 9.01, 8.012], [5.187, 5.296, 12.74], [3.432, 8.661, 8.584], [2.26, 0.746, 10.793], [3.564, 0.782, 13.121], [0.709, 1.144, 8.58], [8.848, 2.975, 10.297], [4.889, 4.062, 7.711], [9.862, 9.293, 15.948], [2.571, 5.163, 8.413], [4.986, 8.916, 6.184], [6.08, 8.28, 15.222], [1.523, 0.014, 9.552], [7.828, 2.578, 13.372], [0.806, 8.001, 5.692], [0.138, 6.085, 7.356], [6.625, 2.439, 6.561], [6.874, 10.48, 13.609], [9.424, 0.491, 12.875], [5.224, 5.133, 15.64], [10.469, 4.077, 12.314], [9.277, 5.293, 10.162], [4.838, 8.084, 11.043], [2.778, 10.134, 8.577], [10.416, 0.782, 14.174], [1.266, 2.675, 8.467], [3.678, 4.028, 8.778], [6.469, 0.862, 7.081], [8.036, 6.448, 17.486], [6.8, 9.781, 15.091], [7.42, 0.827, 11.253], [7.447, 4.266, 8.341], [7.717, 10.283, 7.025], [4.834, 8.659, 7.79], [3.55, 8.438, 5.497], [6.204, 0.383, 10.241], [1.484, 5.181, 7.187], [7.299, 7.582, 7.775], [3.031, 2.85, 12.086], [7.925, 9.557, 9.487], [8.891, 5.32, 15.291], [5.354, 0.035, 6.156], [4.633, 7.999, 12.624], [2.321, 7.546, 6.119], [2.518, 10.017, 17.686], [1.169, 4.235, 15.845], [3.546, 4.343, 23.452], [5.991, 7.837, 23.5], [7.74, 9.639, 17.949], [6.311, 6.085, 21.687], [7.428, 0.838, 21.967], [4.916, 4.245, 19.513], [3.59, 6.082, 21.491], [7.638, 2.504, 17.851], [2.839, 7.795, 19.702], [8.845, 9.585, 21.491], [7.429, 4.336, 21.973], [8.799, 7.838, 23.448], [3.545, 0.838, 23.443], [2.18, 7.834, 21.969], [5.986, 0.833, 23.492], [3.118, 4.788, 15.695], [10.376, 2.545, 17.84], [7.676, 0.865, 19.851], [8.973, 2.611, 19.352], [10.368, 5.791, 17.618], [8.793, 0.84, 23.444], [5.333, 6.442, 18.309], [9.12, 9.581, 19.39], [10.093, 6.085, 23.076], [10.124, 7.849, 19.429], [2.18, 4.337, 21.974], [4.844, 9.583, 23.071], [6.31, 2.588, 21.685], [1.065, 9.586, 21.689], [4.99, 6.756, 14.198], [4.918, 0.861, 19.573], [5.99, 4.332, 23.503], [10.053, 7.68, 16.015], [8.838, 2.591, 21.491], [4.842, 6.084, 23.079], [2.176, 0.837, 21.972], [3.589, 2.593, 21.493], [9.15, 6.062, 19.422], [7.431, 7.835, 21.973], [3.828, 2.564, 19.308], [1.061, 6.085, 21.682], [2.413, 2.5, 17.803], [5.195, 9.273, 18.237], [8.376, 9.51, 15.413], [1.093, 4.154, 18.032], [8.797, 4.343, 23.449], [3.593, 9.583, 21.487], [1.06, 2.586, 21.682], [2.362, 0.879, 19.859], [7.538, 7.759, 19.813], [2.367, 4.302, 19.801], [10.235, 4.343, 19.626], [1.104, 0.903, 18.182], [5.074, 2.457, 17.625], [10.092, 9.585, 23.078], [3.719, 5.902, 19.371], [0.741, 7.833, 23.499], [0.736, 0.837, 23.501], [4.842, 2.586, 23.078], [5.61, 6.732, 10.558], [0.74, 4.333, 23.499], [7.715, 4.451, 19.698], [3.549, 7.836, 23.441], [3.614, 9.705, 19.33], [10.091, 2.586, 23.076], [6.607, 7.934, 18.041], [6.114, 0.322, 16.116], [6.406, 0.863, 18.11], [6.316, 9.584, 21.679], [8.839, 6.088, 21.491], [5.844, 3.432, 13.994], [6.288, 4.327, 17.789], [10.214, 0.77, 19.636], [0.516, 9.417, 10.037], [1.18, 1.761, 13.754], [2.788, 5.481, 17.581], [3.134, 6.44, 14.663], [9.117, 0.932, 9.509], [3.9, 0.988, 16.107], [9.871, 3.637, 14.386], [0.764, 7.22, 9.594], [1.341, 7.828, 17.783], [10.294, 9.892, 17.405], [9.197, 9.234, 11.328]]}, "structure_after_r2SCAN": {"cell_angstrom": [10.5, 10.5, 29.0], "elements": "Si Si O O Si O O Si O Si Si Si O O O O Si Si O O O O Si O O O O O Si O Si O O O O O Si O Si O Si O O O O O O O O O Si O Si Si Si Si O Si O O O O O Si Si O O O O O O Si O O O O O O Hf O O O O O Hf O O Hf O Hf O O Hf O O O Hf Hf O Hf Hf O O Hf O O O O Hf Hf O Hf Hf Hf O O O O Hf O O O O O O O Hf O Hf Hf O O Hf O O O O Hf Hf Hf O Hf O O Na Dy O O O O O Na Na Dy Na Na O Na", "tags": "10011110111001011101001010100101101010011100011111101000111000010011101011221221211222222111112112122221121222212121111222111111212221212121112211111111111111", "positions_angstrom": [[8.222, 6.323, 16.068], [10.06, 7.42, 6.596], [2.42, 7.739, 7.734], [3.417, 8.028, 10.065], [3.367, 1.525, 11.443], [0.718, 3.499, 9.768], [6.745, 4.549, 10.902], [6.4, 3.985, 7.142], [5.396, 9.56, 10.479], [2.258, 2.279, 13.291], [7.388, 1.05, 12.801], [7.18, 6.887, 6.289], [9.618, 8.591, 7.647], [2.572, 3.2, 14.531], [2.889, 2.609, 8.658], [4.746, 1.58, 10.663], [10.046, 3.861, 10.826], [7.934, 4.32, 9.87], [6.654, 5.325, 6.199], [-0.262, 9.593, 14.569], [2.307, 5.9, 5.938], [6.117, 7.909, 5.559], [5.34, 5.321, 11.13], [0.992, 3.598, 7.132], [4.253, 4.518, 10.21], [8.722, 7.001, 5.73], [9.856, 1.548, 15.301], [6.251, 1.048, 8.706], [8.091, 9.01, 8.012], [4.977, 5.356, 12.704], [3.432, 8.661, 8.584], [2.232, 0.604, 10.803], [3.522, 1.184, 13.062], [0.709, 1.144, 8.58], [8.753, 2.951, 10.274], [4.889, 4.062, 7.711], [8.989, 9.294, 15.613], [2.571, 5.163, 8.413], [4.986, 8.916, 6.184], [5.499, 8.434, 15.213], [1.483, -0.027, 9.521], [7.327, 2.465, 13.52], [0.806, 8.001, 5.692], [0.138, 6.085, 7.356], [6.625, 2.439, 6.561], [6.236, 10.459, 13.282], [8.994, 0.565, 12.863], [4.384, 5.263, 15.499], [10.223, 3.826, 12.395], [9.269, 5.256, 10.226], [4.756, 8.174, 11.014], [2.778, 10.134, 8.577], [10.162, 0.616, 14.027], [1.266, 2.675, 8.467], [3.678, 4.028, 8.778], [6.469, 0.862, 7.081], [6.942, 6.52, 17.112], [6.069, 9.996, 14.859], [7.186, 0.972, 11.174], [7.447, 4.266, 8.341], [7.717, 10.283, 7.025], [4.834, 8.659, 7.79], [3.55, 8.438, 5.497], [5.952, 0.549, 10.228], [1.484, 5.181, 7.187], [7.299, 7.582, 7.775], [2.54, 2.931, 11.807], [7.966, 9.468, 9.504], [7.893, 5.178, 15.028], [5.354, 0.035, 6.156], [4.447, 8.131, 12.566], [2.321, 7.546, 6.119], [1.564, 10.389, 17.179], [0.28, 4.56, 15.48], [2.457, 4.586, 23.034], [4.902, 8.081, 23.081], [6.753, 9.862, 17.544], [5.222, 6.329, 21.269], [6.339, 1.081, 21.549], [3.827, 4.472, 19.14], [2.501, 6.326, 21.073], [6.614, 2.717, 17.441], [1.793, 8.069, 19.279], [7.756, 9.828, 21.072], [6.339, 4.58, 21.555], [7.71, 8.081, 23.03], [2.456, 1.082, 23.024], [1.09, 8.078, 21.551], [4.897, 1.076, 23.074], [2.22, 5.048, 15.377], [9.291, 2.945, 17.352], [6.622, 1.104, 19.448], [7.944, 2.853, 18.934], [9.354, 6.088, 17.222], [7.704, 1.083, 23.026], [4.316, 6.725, 17.981], [8.113, 9.764, 18.993], [9.004, 6.329, 22.658], [9.113, 8.034, 19.14], [1.09, 4.58, 21.555], [3.755, 9.827, 22.653], [5.221, 2.831, 21.267], [-0.024, 9.83, 21.271], [4.465, 6.785, 14.08], [3.857, 1.085, 19.221], [4.901, 4.576, 23.085], [8.692, 7.719, 15.406], [7.749, 2.834, 21.073], [3.753, 6.327, 22.661], [1.087, 1.081, 21.554], [2.5, 2.837, 21.074], [8.078, 6.309, 19.042], [6.342, 8.078, 21.555], [2.749, 2.777, 18.914], [-0.029, 6.328, 21.264], [1.354, 2.818, 17.397], [4.176, 9.552, 17.816], [7.675, 10.064, 15.154], [0.081, 4.463, 17.699], [7.708, 4.586, 23.031], [2.503, 9.826, 21.068], [-0.03, 2.829, 21.264], [1.258, 1.122, 19.393], [6.52, 8.003, 19.366], [1.307, 4.583, 19.405], [9.18, 4.603, 19.248], [0.016, 1.192, 17.506], [4.044, 2.646, 17.269], [9.003, 9.828, 22.66], [2.701, 6.175, 18.997], [-0.348, 8.077, 23.081], [-0.354, 1.081, 23.082], [3.752, 2.829, 22.66], [5.612, 6.844, 10.609], [-0.349, 4.577, 23.081], [6.656, 4.655, 19.343], [2.46, 8.08, 23.023], [2.532, 9.989, 18.891], [9.001, 2.83, 22.658], [5.567, 8.186, 17.544], [5.23, 0.581, 15.692], [5.369, 1.075, 17.772], [5.226, 9.828, 21.261], [7.75, 6.331, 21.072], [5.282, 3.326, 14.173], [5.28, 4.548, 17.533], [9.138, 1.026, 18.995], [0.468, 9.384, 9.995], [0.984, 1.264, 13.378], [1.776, 5.824, 17.199], [2.54, 6.581, 14.201], [9.004, 0.904, 9.506], [2.993, 1.055, 15.756], [9.17, 3.563, 14.37], [0.704, 7.206, 9.587], [0.34, 7.964, 17.503], [9.43, 9.775, 17.091], [9.162, 9.15, 11.336]]}, "notes_on_the_results": {"known_limit": "Where our DFT code holds a lanthanide's 4f shell in the core, it uses pslibrary's PAW files with an added f projector. That projector was set by agreement with VASP, so a repeat in VASP isn't wholly independent. "}, "run_times": ["melt and quench of 2 cells with the learned potential PET-MAD, 64 runs (158 atoms): 2,603 to 5,170 s each on 4 vCPUs (AMD EPYC, Intel Xeon).", "r²SCAN relaxation in our DFT code, 127 runs (158 atoms): 119 to 779 s each on 16 vCPUs (AMD EPYC, Intel Xeon).", "HSE06 single point in our DFT code, 4 runs (158 atoms): 431 to 1,361 s each on 16 vCPUs (AMD EPYC, Intel Xeon)."]}